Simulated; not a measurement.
{"formula": "Mg3Cd", "space_group": "P6_3/mmc", "property": "sound speeds, the Debye temperature, and rough estimates of the thermal conductivity", "method": {"name": "Christoffel's equation for sound, starting from the crystal as relaxed in AM05", "program": "VASP 6.6.1", "run_in": "AM05", "by_quantity": ["Debye temperature, longitudinal speed of sound, transverse speed of sound: AM05, from the elastic constants"], "in_general": "The elastic constants, from strained cells in the ground state's own method, give the speeds and the Debye temperature. Cahill's model gives the conductivity of a glass, and Slack's formula a rough one for the crystal, with no scattering calculated and the anharmonicity guessed from Poisson's ratio. In our test on 51 measured crystals, with r²SCAN's elastic constants, Slack's was typically off by a factor of 2.6, either way. The ground state's own program gives the stresses. Our own scripts fit the elastic constants to them, and apply the published formulas."}, "values": {"longitudinal_sound_speed_of_a_polycrystal_in_km/s": 4.51, "shear_sound_speed_of_a_polycrystal_in_km/s": 2.5, "Debye_mean_of_the_sound_speeds_in_km/s": 2.78, "highest_sound_speed_in_any_direction_in_km/s": 4.56, "lowest_sound_speed_in_any_direction_in_km/s": 2.35, "acoustic_impedance_of_a_polycrystal_in_MRayl": 16.3, "Debye_temperature_from_the_elastic_constants_in_K": 299, "least_lattice_thermal_conductivity_at_300_K_by_Cahill's_model_in_W/(m_K)": 0.64, "lattice_thermal_conductivity_at_300_K_by_Slack's_formula_in_W/(m_K)": null}, "structure": {"cell": {"a": 6.244, "c": 5.049}, "sites": [["Mg", "6h", 0.8318, 0.6636, 0.25], ["Cd", "2c", "1/3", "2/3", 0.25]], "relaxed_in": "AM05", "starting_structure": "a calculated one from the Materials Project"}, "notes_on_the_results": {"notes": ["Sound, from the elastic constants by VASP's AM05: in a polycrystal 4.51 km/s lengthwise and 2.50 in shear, from a bulk modulus of 43.2 GPa, a shear modulus of 22.5 GPa and a density of 3.61 g/cm³. Its acoustic impedance is 16.3 MRayl.", "The three waves' speeds in km/s are 4.51, 2.56 and 2.35 along a; 4.56, 2.56 and 2.56 along c. Over all directions they range from 2.35 to 4.56.", "Debye temperature: 299 K, from a mean speed of 2.78 km/s, which is over the single crystal's directions and weights the slowest waves most.", "Cahill's model gives 0.64 W/(m K) at 300 K for the conductivity that its lattice would have as a glass, which is roughly the least that it could have.", "In AM05 it is a metal, whose electrons carry and scatter heat, so Slack's estimate is left out."]}, "run_times": {"this_calculation": ["The learned potential PET-OMat, finite-difference Hessian to precondition DFT's relaxation, 4 runs (8 atoms): 8 to 9 s each on 4 vCPUs (AMD EPYC), summing to 34 s.", "VASP, AM05 relaxation in a fixed cell for the elastic constants, 4 runs (8 atoms, 1,694 k-points): from 2.0 min (2 steps) to 18 min (3 steps) on 16 vCPUs, summing to 37 min.", "Together these used 10 vCPU-hours."]}}